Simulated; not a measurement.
{"formula": "Cd3O2", "space_group": "Cc", "property": "spin–orbit splittings at the band edges", "method": {"name": "r²SCAN with spin–orbit coupling", "program": "dft", "known_error": "In our tests on 11 semiconductors with no atom heavier than tellurium, r²SCAN's split-off energies were typically 5% under the measured ones (in Carrier and Wei, arXiv:cond-mat/0403409), while its gaps are usually too narrow, and its spin splittings have had only one test against measurement (Sakano et al., arXiv:1205.3005)."}, "notes": ["The bands, and so the gap, were made self-consistent with spin–orbit coupling, with no atom moved.", "Coordinates of k are in the reciprocal axes of the conventional cell.", "The remaining notes are on the crystal's structure and ground state.", "The gap of an oxide of Zn, Cd, In or tetravalent Sn in r²SCAN is often half the real one."], "values": {"r²SCAN_gap_without_the_coupling_eV": 0.99, "r²SCAN_gap_with_the_coupling_eV": 0.98, "valence_top_at": "near k = (0.42, 0.02, −0.01)", "conduction_bottom_at": "near k = (0.4, 0.48, 0.17)", "valence_spin_splitting_meV": 3, "conduction_spin_splitting_meV": 13}, "structure": {"cell": {"a": 5.826, "b": 10.12, "c": 5.962, "beta": 109.21}, "sites": [["Cd", "4a", 0.0011, 0.062, 0.0092], ["Cd", "4a", 0, 0.2221, 0.5], ["Cd", "4a", 0.4278, 0.082, 0.4991], ["O", "4a", 0.1052, 0.2499, 0.893], ["O", "4a", 0.1095, 0.414, 0.3937]], "relaxed_in": "r²SCAN", "starting_structure": "a calculated one from the Alexandria database"}, "ground_state": {"method": "r²SCAN", "program": "dft", "energy_above_hull_meV_per_atom": 89, "magnetic_order": "none"}, "notes_on_the_results": {"notes": ["Without the coupling, neither edge is a threefold level that lies clear of the other bands, so no split-off energy is given.", "Spins at the valence edge: the band's two branches lie 3.1 meV apart. The edge is a valley away from the k-points at which time reversal makes them meet, so it has no linear coefficient. Of such points the band comes nearest to the edge at the zone-boundary point k = (0.5, 0.5, 0), 160 meV lower, near which its branches part by 2αk, with α of 0.07 eV Å roughly across [3 −1 1] and under 0.05 along it.", "Spins at the conduction edge: the band's two branches lie 13 meV apart. The edge lies 0.185 Å⁻¹ from the zone-boundary point k = (0.5, 0.5, 0), where time reversal makes them meet, and 279 meV lower than the band there. That is more than the splitting, so the edge has been moved by something else, and no linear coefficient describes it. Close to that point the band's branches part by 2αk, with α of 0.17 eV Å roughly along [1 0 3] and next to nothing across it, which doesn't count as the edge's."]}, "run_times": {"this_property": ["r²SCAN+SOC single point with band energies (10 atoms, 4×4×4 k-mesh, with a search for the band edges over many further k-points): 39 s on 16 vCPUs (Intel Xeon)."]}}